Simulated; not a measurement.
{"formula": "Fe3Al8", "space_group": "C2/c", "property": "relaxed structure and formation energy", "method": {"name": "r²SCAN", "program": "dft", "known_error": "On magnetic metals in our tests, it missed measured formation enthalpies by 0.08 eV per atom and volumes by 2% on average. Its competing phases and elements may have used one too. Put on one zero, their energies agreed within 0.13 meV per atom in nine of ten, but about one magnetic run in fifty ended in another state."}, "notes": ["A learned potential took the relaxation's first steps, and DFT finished it. No distortion of lower symmetry was looked for, except any that an order of spins or orbitals brings, so the crystal may be unstable against one.", "The hull is built from a list of measured and predicted phases of these elements, in the same method. Most of those were relaxed by a learned potential and then loosely by DFT, which in a few left the potential's cell as it was.", "In our tests the cohesive energies of 22 transition metals missed by 0.4 eV per atom on average, and a compound carries its elements' errors in proportion.", "The states at the Fermi level are averaged over about 0.1 eV.", "A label such as Fe1 counts that element's sites, in the structure's order.", "The formation energy is relative to ferromagnetic bcc Fe and fcc Al.", "Our list of phases has no other structure of this formula, so none was compared.", "r²SCAN puts the magnetic metals Cr, Fe and Co too low in energy beside many of their compounds, so one that has been made can seem unstable, most of all where that element is among its competing phases. In our tests, the formation energies of CoSb, Co₂P, Zr₂Co, HfCo₂, FeGe, FeSi and Cr₃Si lay about 0.1 to 0.2 eV per atom above measured ones, but those of Pt's alloys with Cr or Fe (CrPt₃, FePt, FePt₃ and Fe₃Pt) lay about as far below.", "r²SCAN can give a metal moments that are too large, or that the real one lacks, and can choose the wrong order."], "structure": {"cell": {"a": 11.227, "b": 6.391, "c": 8.587, "beta": 104.7}, "sites": [["Fe", "4e", 0, 0.0783, 0.25], ["Fe", "8f", 0.1758, 0.4278, 0.4248], ["Al", "8f", 0.0602, 0.4268, 0.1384], ["Al", "8f", 0.0968, 0.1292, 0.5473], ["Al", "8f", 0.1292, 0.2146, 0.894], ["Al", "8f", 0.2234, 0.1148, 0.2805]], "relaxed_in": "r²SCAN", "before_relaxation": {"source": "a calculated one from the Open Quantum Materials Database", "space_group": "C2/c", "cell": {"a": 11.271, "b": 6.386, "c": 8.621, "beta": 104.59}, "sites": [["Fe", "4e", 0, 0.0779, 0.25], ["Fe", "8f", 0.173, 0.4256, 0.4241], ["Al", "8f", 0.0605, 0.4256, 0.1379], ["Al", "8f", 0.098, 0.1265, 0.548], ["Al", "8f", 0.1313, 0.2151, 0.894], ["Al", "8f", 0.2237, 0.1138, 0.2821]]}}, "values": {"formation_energy_eV_per_atom": -0.223, "energy_above_hull_meV_per_atom": 10, "cohesive_energy_eV_per_atom": 4.11, "band_gap_eV": 0.0, "states_at_fermi_level_per_eV_per_atom": 0.25, "unenhanced_sommerfeld_coefficient_mJ_per_K2_per_mol_of_atoms": 0.58, "density_g_per_cm3": 4.27, "volume_Å3_per_atom": 13.55, "magnetic_order": "antiferromagnetic", "kind_of_order_is_decided_in_this_method": true, "net_moment_μB_per_formula_unit": 0.0, "dimensions_of_bonding": 3, "is_polar": false, "nearest_neighbours_Å": {"Fe–Al": 2.34}, "neighbours": {"Fe1": "10 Al at 2.47 to 2.63 Å", "Fe2": "10 Al at 2.34 to 2.97 Å and 1 Fe at 2.92 Å", "Al1": "4 Fe at 2.47 to 2.67 Å and 9 Al at 2.59 to 3.13 Å", "Al2": "4 Fe (1 at 2.45, 2 at 2.53 and 1 at 2.63 Å) and 9 Al at 2.63 to 3.00 Å", "Al3": "3 Fe (1 at 2.34, 1 at 2.50 and 1 at 2.97 Å) and 9 Al at 2.63 to 3.13 Å", "Al4": "4 Fe at 2.47 to 2.61 Å and 6 Al at 2.64 to 2.77 Å"}, "lowest_mixture_of_other_formulas": [{"formula": "Fe4Al13", "space_group": "C2/m", "share_of_atoms": 0.618, "formation_energy_eV_per_atom": -0.221, "structure_is_from": "the Materials Project"}, {"formula": "FeAl2", "space_group": "I4/mmm", "share_of_atoms": 0.382, "formation_energy_eV_per_atom": -0.251, "structure_is_by_analogy": true}], "energy_above_that_mixture_meV_per_atom": 10}, "notes_on_the_results": {"notes": ["The relaxed crystal is itself among the listed phases, one from OQMD.", "Against the structure on which the magnetic orders were first compared, the lowest one's relaxation shifts atoms by up to 0.05 Å."]}, "run_times": {"relaxation_and_ground_state": ["The learned potential PET-OMat, first guess at the structure, which DFT may not use (22 atoms): 8 s on 4 vCPUs (Intel Xeon).", "r²SCAN single point, 11 runs: from 12 s (22 atoms, 144 k-points, light settings) to 2.7 min (22 atoms, 144 k-points, spin-polarised, light settings) on 4 vCPUs, summing to 12 min.", "r²SCAN single point, 3 runs (spin-polarised): from 3 s (44 atoms, 72 k-points, light settings) to 4 s (22 atoms, 300 k-points) on one H100 GPU, summing to 11 s.", "r²SCAN single point, 6 runs (spin-polarised): from 16 s to 2.7 min (both of those: 22 atoms, 144 k-points, light settings) on 16 vCPUs, summing to 9.1 min.", "r²SCAN relaxation, 2 runs (22 atoms, 144 k-points, spin-polarised): 2.7 min (8 steps) and 4.1 min (6 steps) on 16 vCPUs.", "r²SCAN single point, with its SCF unconverged (22 atoms, 144 k-points, spin-polarised, light settings): 4.4 min on 4 vCPUs (AMD EPYC 9R45).", "r²SCAN single point, 3 runs (22 atoms, 144 k-points, spin-polarised, light settings): 96 s to 3.6 min each on 16 vCPUs (AMD EPYC), summing to 6.8 min.", "r²SCAN single point, 7 runs (22 atoms, 144 k-points, spin-polarised, light settings): 24 to 70 s each on one H100 GPU, summing to 5.4 min.", "r²SCAN single point, 2 runs (44 atoms, 72 k-points, spin-polarised, light settings): 17 to 29 min each on 4 vCPUs (Intel Xeon).", "r²SCAN single point (44 atoms, 72 k-points, spin-polarised, light settings): 6.3 min on 32 vCPUs (AMD EPYC).", "r²SCAN relaxation, 4 runs (spin-polarised): from 34 s (22 atoms, 120 k-points, 7 steps) to 88 s (44 atoms, 72 k-points, 7 steps) on 16 vCPUs (AMD EPYC), summing to 3.6 min.", "r²SCAN relaxation (22 atoms, 120 k-points, spin-polarised, 7 steps): 5 s on one H100 GPU.", "r²SCAN single point with band energies (44 atoms, 160 k-points, bands at 128 k-points, spin-polarised): 7 s on one H100 GPU.", "Together these used 15 vCPU-hours and 5.7 min of an H100."]}}